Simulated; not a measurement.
{"material": "I4₁md NbAs(001) on Fm-3m TiN(100)", "family": "joints between two conductors", "design": {"substrate": "TiN", "film": "NbAs", "fit": 1}, "method": "One abrupt interface between two stoichiometric slabs in vacuum, at 0 K, with the film strained to the substrate. Indices are on the axes of each space group's standard setting. Each crystal was relaxed beforehand in r²SCAN+rVV10 in VASP. The learned potential PET-MAD ranked its faces and endings, and with D3 chose the arrangement, and but for magnetic metals and some other magnets set the film's thinning and inner displacements and each slab's far face, which DFT holds as they are. On earlier builds of our DFT code (PAW, 480 eV, dipole correction), r²SCAN+rVV10 first relaxed up to 6 Å on each side of the interface, and the same atoms of each slab alone, for up to three pairs of endings. The reported pair is the one that then had the highest work of separation less the cost of its two cuts, which is the potential's less what the bare slabs gain in DFT. The (001) of NbAs is cut with its metal outermost. Wherever its bare slab's outer plane isn't yet wholly of As, the method starts that slab again with its outer bilayer slid and turned over, so that each Nb lies over an atom of As in the next bilayer, and each As over one of Nb. The film is then joined to the substrate again. PET-MAD, with D3, tries 48 placings of the two relaxed slabs as rigid bodies, and r²SCAN+rVV10 relaxes the best. That cell ends 0.21 J/m² below the first, so it's reported, and its positions from the learned potential are that placing's. In the reported joined cell, NbAs's outer plane is wholly of As. The other bare slab is the search's own, and may not be its lowest.", "check_against_measurements": {"summary": "The works were compared with published values for 30 pairs. The 6 pairs of solid elements, whose values rest on estimated surface energies, were 0.27 J/m² off (root mean square), but the 24 of a metal on a carbide, nitride or boride, mostly measured as liquid drops and then raised by 28% (the median by which the solid metals' calculated surface energies exceed their liquids' measured surface tensions), were 1.3 J/m² too high on average, and their differences hardly beat predicting none (1.15 against 1.26 J/m²). The work functions of 41 faces, nearly all of elements, were 0.31 eV off, and 0.11 eV too low on average. Works between other compounds, and the distance, are unchecked. About a fifth of the library was added after this comparison: most of its magnets, ordered alloys and semimetals, every crystal of over 24 atoms, and those with Pr, Nd or a noble gas.", "properties": {"work of separation": {"bar": "missed, with an error in a change of 1.18 J/m², against a bar of 0.45 and 1.44 for predicting no change", "least_change_taken_as_resolved": "1.45 J/m²"}, "contact potential": {"bar": "missed, with an error in a change of 0.41 eV, against a bar of 0.30 and 0.82 for predicting no change", "least_change_taken_as_resolved": "0.45 eV"}}}, "warnings": ["Nothing tests how far the two crystals would react in time, or whether this interface could be grown. Other faces, endings or oxygen contents can give very different values."], "caution": "Some of these results are doubtful; see the notes after them.", "substrate": {"formula": "TiN", "space_group": "Fm-3m", "lattice_lengths_A": [4.233, 4.233, 4.233], "face": "(100)", "cells_in_the_ending": 1, "outer_planes_before_relaxing": "TiN, TiN at 2.1 Å", "on_the_relaxed_bare_face": "each element's outermost atom lies at a depth of 0.0 Å for N and 0.2 Å for Ti", "bare_work_function_eV": 2.86}, "film": {"formula": "NbAs", "space_group": "I4_1md", "lattice_lengths_A": [3.454, 3.454, 11.718], "face": "(001)", "cells_in_the_ending": 1, "outer_planes_before_relaxing": "Nb, As at 1.0 Å, Nb at 2.9 Å", "on_the_relaxed_bare_face": "each element's outermost atom lies at a depth of 0.0 Å for As and 1.1 Å for Nb", "note": "The lattice lengths are the unstrained crystal's, and the bare levels the strained film's.", "bare_work_function_eV": 4.44}, "fit": "4 cells of NbAs(001) on 5 of TiN(100), with [100] along [01-3], in 44.8 Å² and 92 atoms; the film is strained by −3.1% and −3.1% in the plane and +3.5% along its normal", "values": {"work_of_separation_J_per_m2": 0.98, "shortest_distance_across_A": 2.89, "contact_potential_eV": 1.58}, "standard_errors": {}, "definitions": {"work_of_separation_J_per_m2": "The energy to part the interface into two relaxed slabs, with the film still strained.", "shortest_distance_across_A": "The shortest distance between an atom of the substrate and one of the film.", "contact_potential_eV": "The film's work function less the substrate's, on the bare faces that join."}, "search": ["the learned potential PET-MAD, with D3's dispersion, relaxed 32 placings, and has a work of separation of 3.04 J/m² for the first joined cell, against its own bare slabs", "TiN ends, before relaxing and in one cell of its face, in TiN, TiN at 2.1 Å", "NbAs ends, before relaxing and in one cell of its face, in Nb, As at 1.0 Å, Nb at 2.9 Å"], "other_endings": [], "bonding": "shortest distance across 2.89 Å (As–Ti, the film's atom first); contacts within 1.17 times their covalent radii and 0.7 Å of both atoms' shortest: As–Ti 8.9 per nm² at 2.89–2.98 Å", "structure": {"cell_A": [[2.993, 5.986, 0.0], [-5.986, 2.993, 0.0], [0.0, 0.0, 38.4]], "symbols": "Ti N Ti N Ti N Ti N Ti N Ti N Ti N Ti N Ti N Ti N Ti N Ti N Ti N Ti N Ti N Ti N Ti N Ti N Ti N Ti N Ti N Ti N Ti N Ti N Ti N Ti N Ti N Ti N Ti N Ti N As Nb As Nb As Nb As Nb As Nb As Nb As Nb As Nb As Nb As Nb As Nb As Nb As Nb As Nb As Nb As Nb", "substrate_atoms": 60, "positions_from_the_learned_potential_A": [[-1.5, 4.49, 7.69], [-2.99, 2.99, 7.51], [-3.0, 2.99, 9.69], [-1.5, 4.49, 9.67], [-1.5, 4.49, 11.77], [-2.99, 2.99, 11.8], [-2.99, 2.99, 13.94], [-1.5, 4.49, 13.88], [-1.5, 4.49, 15.99], [-2.99, 2.99, 16.03], [-2.99, 2.99, 18.0], [-1.5, 4.49, 18.17], [-1.5, 7.48, 7.69], [-2.99, 5.99, 7.51], [-3.0, 5.98, 9.69], [-1.5, 7.48, 9.67], [-1.5, 7.48, 11.77], [-2.99, 5.98, 11.8], [-2.99, 5.98, 13.94], [-1.5, 7.48, 13.88], [-1.5, 7.48, 15.99], [-2.99, 5.99, 16.03], [-2.99, 5.99, 18.0], [-1.5, 7.48, 18.17], [-4.49, 4.49, 7.69], [-5.98, 2.99, 7.51], [2.99, 5.98, 9.69], [-4.49, 4.49, 9.67], [-4.49, 4.49, 11.77], [-2.99, 8.98, 11.8], [2.99, 5.98, 13.93], [-4.49, 4.49, 13.88], [-4.49, 4.49, 15.99], [2.99, 5.98, 16.02], [2.99, 5.99, 18.0], [-4.49, 4.49, 18.17], [1.5, 4.49, 7.69], [0.0, 2.99, 7.51], [-0.0, 2.99, 9.69], [1.5, 4.49, 9.67], [1.49, 4.49, 11.77], [-0.0, 2.99, 11.8], [-0.0, 2.99, 13.93], [1.5, 4.49, 13.88], [1.49, 4.49, 15.99], [-0.0, 2.99, 16.02], [-0.0, 2.99, 18.0], [1.5, 4.49, 18.17], [-1.5, 1.49, 7.69], [0.0, 5.99, 7.51], [-0.0, 5.98, 9.69], [-1.5, 1.49, 9.67], [-1.5, 1.5, 11.77], [-0.0, 5.98, 11.8], [-0.0, 5.98, 13.94], [-1.5, 1.5, 13.88], [-1.5, 1.5, 15.99], [-0.0, 5.99, 16.03], [-0.0, 5.99, 18.0], [-1.5, 1.5, 18.17], [-3.82, 5.33, 30.89], [-1.57, 6.08, 29.88], [-2.32, 4.59, 27.88], [-3.07, 6.83, 26.84], [-1.58, 6.09, 24.88], [-3.82, 5.34, 23.83], [0.67, 6.83, 20.98], [-0.08, 1.6, 22.07], [-2.32, 8.33, 30.89], [-3.07, 3.09, 29.88], [-0.83, 7.58, 27.88], [-4.57, 3.84, 26.84], [-3.07, 3.09, 24.88], [-2.33, 8.33, 23.83], [-2.33, 8.33, 20.98], [1.42, 4.59, 22.07], [-0.82, 3.84, 30.89], [1.42, 4.59, 29.88], [0.67, 3.09, 27.88], [-0.08, 5.34, 26.84], [1.42, 4.59, 24.88], [-0.83, 3.84, 23.83], [-3.82, 5.34, 20.98], [-1.58, 6.09, 22.07], [0.67, 6.83, 30.89], [-0.08, 1.59, 29.88], [2.16, 6.09, 27.88], [-1.58, 2.34, 26.84], [-0.08, 1.6, 24.88], [0.67, 6.83, 23.83], [-0.83, 3.84, 20.98], [-3.07, 3.09, 22.07]], "relaxed_positions_A": [[-1.5, 4.49, 7.69], [-2.99, 2.99, 7.51], [-3.0, 2.99, 9.69], [-1.5, 4.49, 9.67], [-1.5, 4.49, 11.77], [-2.99, 2.99, 11.8], [-3.0, 2.99, 13.92], [-1.5, 4.49, 13.88], [-1.5, 4.5, 16.0], [-3.0, 2.99, 16.04], [-3.0, 3.0, 18.05], [-1.52, 4.51, 18.08], [-1.5, 7.48, 7.69], [-2.99, 5.99, 7.51], [-3.0, 5.98, 9.69], [-1.5, 7.48, 9.67], [-1.5, 7.48, 11.77], [-2.99, 5.98, 11.8], [-3.0, 5.99, 13.92], [-1.5, 7.48, 13.88], [-1.5, 7.48, 16.0], [-3.0, 5.99, 16.04], [-3.01, 5.97, 18.08], [-1.48, 7.47, 18.08], [-4.49, 4.49, 7.69], [-5.98, 2.99, 7.51], [2.99, 5.98, 9.69], [-4.49, 4.49, 9.67], [-4.49, 4.49, 11.77], [-2.99, 8.98, 11.8], [2.99, 5.98, 13.92], [-4.49, 4.49, 13.88], [-4.5, 4.49, 16.0], [2.99, 5.98, 16.04], [3.01, 5.98, 18.08], [-4.51, 4.47, 18.08], [1.5, 4.49, 7.69], [0.0, 2.99, 7.51], [-0.0, 2.99, 9.69], [1.5, 4.49, 9.67], [1.49, 4.49, 11.77], [-0.0, 2.99, 11.8], [-0.0, 3.0, 13.92], [1.49, 4.49, 13.88], [1.49, 4.49, 16.0], [-0.01, 3.0, 16.05], [-0.03, 3.0, 18.08], [1.49, 4.49, 18.12], [-1.5, 1.49, 7.69], [0.0, 5.99, 7.51], [-0.0, 5.98, 9.69], [-1.5, 1.49, 9.67], [-1.5, 1.5, 11.77], [-0.0, 5.98, 11.8], [-0.0, 5.98, 13.92], [-1.5, 1.5, 13.88], [-1.49, 1.49, 16.0], [0.0, 5.99, 16.05], [0.0, 6.01, 18.08], [-1.48, 1.52, 18.08], [-3.8, 5.32, 30.76], [-1.56, 6.07, 29.75], [-2.31, 4.57, 27.75], [-3.06, 6.82, 26.72], [-1.56, 6.07, 24.75], [-3.8, 5.33, 23.71], [0.66, 6.82, 20.83], [-0.06, 1.58, 21.95], [-2.31, 8.31, 30.76], [-3.06, 3.07, 29.75], [-0.82, 7.57, 27.75], [-4.56, 3.83, 26.72], [-3.06, 3.08, 24.74], [-2.32, 8.32, 23.71], [-2.31, 8.33, 20.82], [1.43, 4.57, 21.98], [-0.81, 3.82, 30.76], [1.43, 4.57, 29.75], [0.68, 3.08, 27.75], [-0.07, 5.32, 26.72], [1.43, 4.57, 24.76], [-0.81, 3.82, 23.71], [-3.79, 5.32, 20.83], [-1.56, 6.07, 21.95], [0.69, 6.81, 30.76], [-0.07, 1.58, 29.75], [2.18, 6.07, 27.75], [-1.57, 2.33, 26.72], [-0.07, 1.58, 24.75], [0.68, 6.81, 23.71], [-0.81, 3.8, 20.84], [-3.06, 3.07, 21.91]], "largest_force_eV_per_A": 0.024}, "notes_on_the_results": {"warnings": ["The joined cell has rearranged, moving an atom of Nb in NbAs by 2.1 Å, and another search could end elsewhere.", "Alone, the slab of NbAs has rearranged, moving an atom of Nb by 2.1 Å, much as in the joined cell. Its bare levels are that slab's, and the work is measured against it.", "The new slab is one more start, and not a search of the face's reconstructions, and the second joined cell is one more placing. A lower joined cell would have a higher work, and could have another line-up and dipole. The comparison with measurements had each search's own bare slabs and joined cell, so it doesn't test a work that is found this way."]}, "run_times": ["structure search with the learned potential PET-MAD and D3 (92 atoms): 102 s on 16 vCPUs (AMD EPYC).", "r²SCAN+rVV10 relaxation of a slab in our DFT code, 3 runs (32 to 92 atoms): 79 to 295 s each on 16 vCPUs (AMD EPYC, Intel Xeon).", "r²SCAN+rVV10 single point of a slab in our DFT code, 3 runs (32 to 92 atoms): 28 to 158 s each on 16 vCPUs (AMD EPYC).", "r²SCAN+rVV10 single point of a slab in our DFT code, 2 runs (92 atoms): 172 to 331 s each on 16 vCPUs (AMD EPYC, Intel Xeon).", "r²SCAN+rVV10 single point of a slab in our DFT code, 3 runs (32 to 60 atoms): 32 to 244 s each on 8 vCPUs (AMD EPYC, Intel Xeon).", "r²SCAN+rVV10 relaxation of a slab in our DFT code (32 atoms): 116 s on 8 vCPUs (AMD EPYC).", "search of a film's placings with the learned potential PET-MAD and D3 (92 atoms): 37 s on 16 vCPUs (Intel Xeon).", "r²SCAN+rVV10 relaxation of a slab in our DFT code (92 atoms): 309 s on 16 vCPUs (AMD EPYC)."]}